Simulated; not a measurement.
{"formula": "Li2YScAg2In2", "space_group": "P-4m2", "property": "orbital make-up of the electronic states", "method": {"name": "r²SCAN, with Löwdin's projections of the states", "program": "our DFT code", "known_error": "In our tests on 61 crystals, our DFT code and VASP agreed within 0.05 eV on a centre and 1 point on a share nine times in ten, but another choice of orbitals often changes a share by 10 to 60% of itself, and typically moves a centre by 0.1 eV, or by 0.3 for an early metal's d and 0.7 for a metal's p."}, "notes": ["Our DFT code projects the states on free atoms' orbitals, made orthogonal by Löwdin's method, and our own script averages over energy, so counts and shares are approximate.", "A shell's centre is the mean energy of the middle 80% of its filled states, over all its element's atoms, and its marks are the means around their 10% and 90% points. Its count includes its share of the bonds, so a formally empty shell has one too.", "Energies are from the Fermi level, and states are counted down to −12 eV, or −17 for Y 4d, Sc 3d, In 5s and In 5p. A shell may have gaps between its marks, so its centre is a mean and needn't be a level. Weight in a distant band can pull a mark far out, and the centre too.", "Densities of states are of both spins, and are converged to about 5%, except beside narrow peaks and in dips. Those at the Fermi level are averaged over about 0.1 eV, so beside a steep edge they take in its tail.", "The rest of the states lies in shells that aren't named, such as most elements' outer s, or in no orbital, as between the atoms. Most metals' empty p shells aren't projected on, so their neighbours' counts and shares take in part of that weight.", "The d shells of Y and Sc are wide enough to take in part of the neighbours' states, so their weight in the filled states and at the Fermi level can be too high.", "These states are calculated without spin–orbit coupling, which would split In 5p."], "caution": "The crystal's structure or ground state is in some doubt; see the notes after the results.", "values": {"filled_shells": {"Y 4d": {"electrons_per_atom": 2.3, "centre_eV": -2.02, "lower_mark_eV": -5.9, "upper_mark_eV": -0.4}, "Sc 3d": {"electrons_per_atom": 1.9, "centre_eV": -1.58, "lower_mark_eV": -5.2, "upper_mark_eV": -0.3}, "Ag 4d": {"electrons_per_atom": 9.7, "centre_eV": -5.44, "lower_mark_eV": -5.9, "upper_mark_eV": -5.0}, "In 5s": {"electrons_per_atom": 1.2, "centre_eV": -6.03, "lower_mark_eV": -7.4, "upper_mark_eV": -2.8}, "In 5p": {"electrons_per_atom": 3.0, "centre_eV": -2.08, "lower_mark_eV": -5.0, "upper_mark_eV": -0.7}}, "states_at_the_fermi_level_per_eV_per_atom": 0.17, "mean_states_per_eV_per_atom_in_ranges_from_the_fermi_level": {"−1.5 to 0 eV": 0.5, "−0.3 to 0 eV": 0.19, "0 to 0.3 eV": 0.13, "0 to 1.5 eV": 0.37}, "shares_at_the_fermi_level_percent": {"Sc 3d": 39, "Y 4d": 32, "In 5p": 12, "Ag 4d": 3, "the rest": 12}, "states_at_the_fermi_level_per_eV_per_atom_of_its_element": {"Y 4d": 0.45, "Sc 3d": 0.54, "Ag 4d": 0.022, "In 5s": 0.002, "In 5p": 0.084}}, "structure": {"cell": {"a": 4.778, "c": 6.771}, "sites": [["Li", "2g", 0, 0.5, 0.2631], ["Y", "1a", 0, 0, 0], ["Sc", "1c", 0.5, 0.5, 0.5], ["Ag", "2g", 0, 0.5, 0.7382], ["In", "1b", 0.5, 0.5, 0], ["In", "1d", 0, 0, 0.5]], "relaxed_in": "r²SCAN", "starting_structure": "a calculated one from the Open Quantum Materials Database"}, "ground_state": {"method": "r²SCAN", "program": "our DFT code", "energy_above_hull_meV_per_atom": 6, "magnetic_order": "none"}, "notes_on_the_results": {"notes": ["Within 1.5 eV of the Fermi level the density of states, per eV and atom and averaged over about 0.1 eV, is highest (1.10) at the upper end of that range. Within 1.5 eV of the Fermi level it is lowest (0.12) at +0.10 eV.", "The remaining notes are on the crystal's structure and ground state.", "The ground state's bands, in r²SCAN, touch or overlap only slightly, and that functional can close a real gap."]}, "run_times": {"this_property": ["Our DFT code, r²SCAN single point with density of states (8 atoms, 384 k-points, 1,960-point k-mesh for the density of states): 45 s on 16 vCPUs (Intel Xeon)."]}}